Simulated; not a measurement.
{"formula": "InGa2N3", "space_group": "Cmc2_1", "property": "point defect", "of": {"defect": "interstitial Ga"}, "method": {"name": "r²SCAN supercell at one k-point, searched from several starting structures in PBEsol, relaxed in VASP, given its energies by single points in our DFT code, corrected for its size, and set against HSE06's band edges", "program": "VASP 6.6.1 for the supercells' structures, with our DFT code for their energies, our DFT code for the band edges and the permittivity, and pydefect 0.10.1 for the correction", "known_error": "This sort of defect wasn't checked systematically, but donors' levels deeper than 0.1 eV were 0.4 eV from measured ones on average, and anion vacancies' 0.6 eV; formation energies were 0.5 eV off for Schottky and Frenkel pairs, nearly all in halides, and a like calculation of neutral oxygen vacancies was 0.8 eV off. All those tests but the oxygen vacancies' had VASP's energies for the supercells, and not our DFT code's. The cells weren't relaxed again in our DFT code, which would usually change the energies only slightly."}, "notes": ["Charges from +3 to +1 were calculated, in a supercell of 72 atoms whose images lie 9.9 Å apart. There, at one mean-value k-point, away from Γ, VASP relaxed eight defect structures with PBEsol, and then, with r²SCAN, the best at each charge that the defect held. A relaxation stops, often at its first step in the second functional, once it is predicted to gain under 4 meV more in the first or 8 meV in the second, and that gain is counted. One that runs out of steps may have up to 50 meV left. The size correction (after Kumagai and Oba) uses a static permittivity of 10.6 to 12.0 by axis.", "By these energies the crystal can't form from N₂ at 1000 K and 1 bar (−1.03 eV for N), so, of the growths that its competing phases allow, the one that needs the least of that gas is taken, whether or not it is the best. These energies put the crystal 12 meV per atom above its competing phases of other formulas, which is within the functional's error, so it is taken as level with them, which narrows the chemical potentials' range or fixes them. From its element at 0 K, whatever else that would form, it costs 1.11 eV less.", "The remaining notes are on the crystal's structure and ground state.", "The gap in r²SCAN is typically 20 to 30% too narrow, by our tests."], "caution": "Some of these results are doubtful; see the notes after them.", "values": {"host_band_gap_eV": 2.16, "stable_charges": null, "transition_levels": [{"charges": "+3/+2", "above_valence_band_eV": null, "below_conduction_band_eV": null}, {"charges": "+2/+1", "above_valence_band_eV": null, "below_conduction_band_eV": null}, {"charges": "+1/0", "above_valence_band_eV": 2.15, "below_conduction_band_eV": 0.02, "kind": "shallow donor"}], "formation_energy_with_fermi_level_at_valence_band_top_eV": {"+3": 1.49, "+2": null, "+1": 4.65, "0": 6.8}, "formation_energy_with_fermi_level_in_mid_gap_eV": null, "growth_for_these_energies": {"chemical_potentials_from_elements_at_0_K_eV": {"Ga": -1.11}, "in_equilibrium_with": ["the phases into which the crystal would decompose, in its place", "elemental In", "solid GaN from the Materials Project", "solid InN from the Materials Project"]}, "unpaired_electrons": {"+3": 0, "+2": 1, "+1": 0}}, "structure": {"cell": {"a": 9.919, "b": 5.72, "c": 5.335}, "sites": [["In", "4a", 0, 0.1751, 0], ["Ga", "8b", 0.1705, 0.3366, 0.4968], ["N", "4a", 0, 0.1926, 0.5935], ["N", "8b", 0.1804, 0.3467, 0.1304]], "relaxed_in": "r²SCAN", "starting_structure": "a calculated one from the Materials Project"}, "ground_state": {"method": "r²SCAN", "program": "our DFT code", "energy_above_hull_meV_per_atom": 12, "magnetic_order": "none"}, "notes_on_the_results": {"notes": ["Aligned by the mean electrostatic potential, HSE06's valence-band top lies 0.53 eV below r²SCAN's, and its conduction-band bottom 0.23 eV above r²SCAN's, whose gap is 1.40 eV with the supercell's settings. Unless it is said below, a deep level stays put while those edges move, so its depth changes by that edge's shift.", "The formation energies and levels are from single points in our DFT code with r²SCAN, at the same k-point, on the structures that VASP relaxed: the perfect cell's and the defect's at charges of +3, +2 and +1, and also as the trapped electron distorts it. The elements' energies are our DFT code's too, as the chemical potentials are. The structures, the spins, the orbitals that decide which states count, the band masses and the relaxation that follows a capture are VASP's. So are r²SCAN's own gap and band edges above.", "The level (+1/0) is shallow: no supercell had that charge, and a hydrogen-like model with a calculated band mass of 0.15 free-electron masses binds it by roughly 0.016 eV.", "At a charge of +3, it has 4 N at 1.98 to 2.18 Å. At a charge of +1, it has 3 N at 1.94 to 2.21 Å, and one N atom has moved 0.7 Å away from it. At a charge of +2 the defect has the localised electron. 27% of its orbital is on one Ga, with 31% in all on three N and 6% on one In nearby. The Ga's 4 bonds to N, of 1.98 to 2.18 Å, change by between −0.03 and +0.55 Å. The Ga moves 0.26 Å relative to those neighbours.", "The following capture's numbers are only for information, and aren't settled, since the energy of one of its two charges isn't. At a charge of +2 the defect can capture a hole from the valence-band top, which frees 1.51 eV. The atoms then move, by 5.7 amu^½ Å in mass-weighted distance, and give 0.84 eV to phonons, so the emission peaks at 0.67 eV. Of that relaxation, 0.17 eV is the correction for the cell's size, mostly for the ions' polarisation beyond it. The motion and its forces are only those within the cell. By the forces that set off that motion, the phonons' mean energy is 46 meV, and so the Huang–Rhys factor is 18. That makes the band 0.46 eV wide at half its height in the cold, and 0.55 eV at 300 K. The two states' parabolas cross 0.14 eV up, which is the classical barrier to capture without light. Any error in HSE06's gap passes into these energies.", "No run was made at a charge of 0, so a deeper state there isn't ruled out. No run was made at a negative charge, since the search stops where PBEsol shows no level of the defect's own for more electrons, so such a state isn't ruled out.", "At a charge of +2 the electron is loosely trapped. In our tests such ones came out up to 1.1 eV deeper than in HSE06, so that charge's energy and levels aren't settled. That charge may be the lowest in mid-gap, so the energy there isn't settled.", "These numbers aren't settled, and are only for information. The charges that came out stable are +3, +2, +1 and 0. With the Fermi level at the valence-band top, the formation energy came out at 3.00 eV at a charge of +2. A localised carrier's energy is from an orbital of the distorted cell without it, and moves with its band edge from r²SCAN to HSE06. Counted from the valence-band top, the runs put the level (+3/+2) at 1.51 eV and the level (+2/+1) at 1.66 eV. In mid-gap the formation energy came out at 4.73 eV.", "The size correction reaches 2.1 eV, so the energy at a charge of +3 is less sure. Only its likeliest places were calculated, so a lower one may have been missed. Only the nearest neighbours are listed, so longer bonds may be left out."]}, "run_times": {"this_property": ["Our DFT code, r²SCAN single point, 6 runs: from 5 s (12 atoms, 72 k-points) to 58 s (73 atoms, 1 k-point, spin-polarised, charged cell) on 4 vCPUs (Intel Xeon), summing to 3.1 min.", "Our DFT code, HSE06 single point (12 atoms, 90 k-points): 46 s on 16 vCPUs (AMD EPYC).", "Our DFT code, r²SCAN single point with band energies, 2 runs (12 atoms, 150 k-points): 10 s (bands at 4 k-points) and 21 s (bands at 16 k-points) on 4 vCPUs.", "Our DFT code, r²SCAN DFPT Γ-point phonons, permittivity and Born charges with their ground state (12 atoms, 144 k-points, 576-point k-mesh for the density and further k-points of its own for the field's response): 6.2 min on 4 vCPUs (AMD EPYC).", "pydefect, finite-size charge corrections, 20 runs: 2 to 7 s each on 4 vCPUs, summing to 68 s.", "Its runs, timed or not, include those on the perfect crystal, and any on an element, but not those behind its hull of competing phases."]}}